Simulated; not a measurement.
{"formula": "GaAl3O6", "space_group": "R-3", "property": "relaxed structure and formation energy", "method": {"name": "r²SCAN", "program": "dft", "known_error": "On oxides and halides in our tests, it missed measured formation enthalpies by 0.07 eV per atom and volumes by 1% on average. Its competing phases and elements may have used one too. Put on one zero, their energies agreed within 0.13 meV per atom in nine of ten, but about one magnetic run in fifty ended in another state."}, "notes": ["A learned potential took the relaxation's first steps, and DFT finished it. No distortion of lower symmetry was looked for, except any that an order of spins or orbitals brings, so the crystal may be unstable against one.", "The hull is built from a list of measured and predicted phases of these elements, in the same method. Most of those were relaxed by a learned potential and then loosely by DFT, which in a few left the potential's cell as it was.", "A label such as Al1 counts that element's sites, in the structure's order.", "The formation energy is relative to α-Ga, fcc Al and O₂ molecules.", "Our list of phases has no other structure of this formula, so none was compared.", "The gap in r²SCAN is typically 20 to 30% too narrow, by our tests."], "structure": {"cell": {"a": 4.816, "c": 26.233}, "sites": [["Ga", "6c", 0, 0, 0.0722], ["Al", "6c", 0, 0, 0.1751], ["Al", "6c", 0, 0, 0.3246], ["Al", "6c", 0, 0, 0.4272], ["O", "18f", 0.0011, 0.3114, 0.1259], ["O", "18f", 0.0115, 0.7051, 0.3746]], "relaxed_in": "r²SCAN", "before_relaxation": {"source": "an ordered model of a disordered alloy, made by putting other elements into a structure from the Materials Project or the Crystallography Open Database and relaxing it with the learned potential PET-OMat", "space_group": "R-3", "cell": {"a": 4.872, "c": 26.513}, "sites": [["Ga", "6c", 0, 0, 0.0717], ["Al", "6c", 0, 0, 0.1752], ["Al", "6c", 0, 0, 0.3245], ["Al", "6c", 0, 0, 0.4275], ["O", "18f", 0.0015, 0.312, 0.1261], ["O", "18f", 0.0126, 0.7066, 0.3745]]}}, "values": {"formation_energy_eV_per_atom": -2.99, "energy_above_hull_meV_per_atom": 13, "cohesive_energy_eV_per_atom": 6.06, "band_gap_eV": 5.83, "gap_is_direct": false, "least_direct_gap_eV": 5.88, "density_g_per_cm3": 4.66, "volume_Å3_per_atom": 8.78, "magnetic_order": "none", "dimensions_of_bonding": 3, "is_polar": false, "nearest_neighbours_Å": {"Al–O": 1.86, "Ga–O": 1.91}, "neighbours": {"Ga": "6 O (3 at 1.91 and 3 at 2.06 Å) [GaO₆ octahedron, angles 78 to 103°]", "Al1": "6 O (3 at 1.87 and 3 at 1.98 Å) [AlO₆ octahedron, angles 82 to 101°]", "Al2": "6 O (3 at 1.86 and 3 at 1.95 Å) [AlO₆ octahedron, angles 80 to 101°]", "Al3": "6 O (3 at 1.86 and 3 at 2.00 Å) [AlO₆ octahedron, angles 78 to 101°]", "O1": "3 Al (1 at 1.86, 1 at 1.87 and 1 at 1.98 Å) and 1 Ga at 2.06 Å", "O2": "3 Al (1 at 1.86, 1 at 1.95 and 1 at 2.00 Å) and 1 Ga at 1.91 Å"}, "shortest_distances_of_other_pairs_Å": {"Al–Al": 2.69, "Ga–Al": 2.7, "Ga–Ga": 3.79}, "lowest_mixture_of_other_formulas": [{"formula": "Al2O3", "space_group": "R-3c", "share_of_atoms": 0.75, "formation_energy_eV_per_atom": -3.308, "structure_is_from": "the Materials Project"}, {"formula": "Ga2O3", "space_group": "C2/m", "share_of_atoms": 0.25, "formation_energy_eV_per_atom": -2.087, "structure_is_from": "the Materials Project"}], "energy_above_that_mixture_meV_per_atom": 13}, "measured": ["Measured on Al3GaO6 (alloy, R-3c): band gap 7.88 eV (film, XPS energy-loss onset)."], "notes_on_the_results": {"notes": ["Through its 6 O, Ga shares a face with 1 Al, edges with 3 Al, and corners with 9 Al. Through its 6 O, Al1 shares a face with 1 Ga, edges with 3 Al, and corners with 3 Ga and 6 Al (Al–O–Al 121 to 132°). Through its 6 O, Al2 shares a face with 1 Al, edges with 3 Al, and corners with 6 Ga and 3 Al (Al–O–Al 135°). Through its 6 O, Al3 shares a face with 1 Al, edges with 3 Ga, and corners with 9 Al (Al–O–Al 121 to 135°).", "No moments survive from a start with parallel spins.", "The band gap is indirect, from a point near k = (0.13, 0.15, 0.17) to Γ. The least direct gap lies at Γ. Here k is in the reciprocal axes of the conventional cell."]}, "run_times": {"relaxation_and_ground_state": ["The learned potential PET-MAD, first guess at the structure, which DFT may not use (20 atoms): 14 s on 4 vCPUs (Intel Xeon).", "r²SCAN single point, 2 runs (20 atoms): 6 s (50 k-points, spin-polarised) and 12 s (256 k-points) on 4 vCPUs.", "r²SCAN relaxation (20 atoms, 50 k-points, 5 steps): 5 s on 4 vCPUs (AMD EPYC).", "r²SCAN single point with band energies, 2 runs (20 atoms, 50 k-points): 8 s (bands at 22 k-points) and 14 s (bands at 79 k-points) on 4 vCPUs (Intel Xeon 6975P-C).", "Together these used 3.9 vCPU-minutes."]}}